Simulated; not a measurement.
{"formula": "Pt2Al3", "space_group": "P-3m1", "property": "a calculation that gave no result", "of": {"calculation": "a search for hops in a learned potential", "settings": {"ion": "Al", "by": "vacancy"}}, "method": {"name": "a search for hops in a learned potential, for the crystal as relaxed in r²SCAN", "program": "UPET 0.3.1, and the DFT code"}, "caution": "The crystal's structure or ground state is in some doubt; see the notes after the results.", "structure": {"cell": {"a": 4.211, "c": 5.189}, "sites": [["Pt", "2d", "1/3", "2/3", 0.1662], ["Al", "1a", 0, 0, 0], ["Al", "2d", "1/3", "2/3", 0.647]], "relaxed_in": "r²SCAN", "starting_structure": "a calculated one from the Materials Project"}, "ground_state": {"method": "r²SCAN", "program": "dft", "energy_above_hull_meV_per_atom": 0, "magnetic_order": "none"}, "notes_on_the_results": {"notes": ["No barrier is given for Al by vacancies, since the lowest path that was found between Al's own sites needs a hop of 3.04 Å, while Pt's lie 2.49 Å from them, so that a cycle of jumps through those, which isn't tried, may be lower. So DFT had no sound path to calculate. The search ran in the learned potential PET-MAD, in a supercell of 45 atoms that repeats every 9.0 Å, with the crystal's lattice held. The vacancy and its saddles were then relaxed again in a cell of 315 atoms (15.6 Å), whose energies are given. The vacancy is lowest at Al1. It is 0.34 eV higher at Al2. Energies are counted from the vacancy's lowest form. The vacancy's lowest hops are one from Al1 to Al2, of 3.04 Å along ⟨−1 1 1⟩, with its saddle at 1.11 eV; one from Al2 to Al2, of 2.87 Å, at 1.13 eV. Of 6 candidate hops, 2 were followed to a saddle. As the potential relaxes them, without DFT, the hops that it followed to a saddle cross the crystal in the ab plane at 1.11 eV, which fails a check and may be far off. That figure doesn't count as a value. Every barrier, place, length and energy here, but the perfect crystal's, comes from structures that the learned potential relaxed and DFT didn't. Within one search, any second potential only recalculates the energies, with no atom moved, and its figures aren't given here.", "The remaining notes are on the crystal's structure and ground state.", "Learned potentials relaxed some other structures of this formula and put them higher, and DFT didn't calculate them, so one may still be lower."]}, "run_times": {"this_calculation": ["The learned potential PET-MAD, relaxations and nudged elastic bands for a vacancy's hops (44 atoms, at least 2 paths, minima and saddles relaxed again with 314 atoms): 94 s on 16 vCPUs (Intel Xeon)."]}}